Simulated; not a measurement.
{"material": "amorphous SiO₂/largely crystalline HfO₂ with an oxide layer of 75% Be and 25% Sc", "family": "dipole layers between amorphous silica and largely crystalline hafnia", "design": {"dopant": "Sc", "codopant": "Be", "share": 75}, "added_cations_1e14_per_cm2": {"Be": 5.44, "Sc": 1.81}, "method": "Learned potentials made this structure. NEP89 quenched the two films, and PET-MAD relaxed them, and then, with every mass set to 25 u, melted the middle of the stack at 5000 K, held it at 3200 K for 4.5 ps, cooled it to 1400 K in 9 ps and then to 100 K, and relaxed it. r²SCAN at 500 eV (PAW, Γ point, dipole correction) then relaxed it for up to 12 steps, towards 0.12 eV/Å. Atoms tagged 0 stayed where the potentials put them, and those tagged 2 moved as one body. The undoped stacks' and crystalline oxides' values were calculated beforehand in the DFT code, with the same PAW files. A threshold shift is the vacuum step of a blank, which is the same stack with a layer of HfO₂, less this stack's.", "check_against_measurements": "This method missed its check: for six elements, differences between mean shifts were 0.32 V off, where 0.25 was allowed and predicting no change gives 0.44. That supports a large change's direction, and not its size. The other quantities are unchecked. No measured shift was compared for Be. Measured with Sc alone, in other stacks: −0.05 V for a whole film of its oxide, with fixed charge taken out (Adachi et al., ECS Transactions 11(4), 157, 2007).", "limits": "There is no silicon channel, gate metal or fixed charge, and the layer was put at the interface by hand. The potentials have no explicit long-range electrostatics. PET-MAD's energies favour large dipoles more than r²SCAN's do, so it probably exaggerates differences between layers. The slab's free faces can set its gap. The melt's height is fixed by an assumed volume for each oxide, which the added thickness mostly repeats.", "note": "This is one small glass. Its step scatters from glass to glass by 0.6 to 1.2 V, depending on the layer, so only the mean of many is a prediction. A state's shares are as the DFT code divides it among the atoms, and another division would give other shares.", "zero_of_the_shifts": "The blank only adds HfO₂ to HfO₂, which should shift nothing, yet its vacuum step lies 0.26 ± 0.05 V from that of the stack with no layer, for an unknown cause. So the zero of these shifts is unsure by about that much, and those from the blank were mostly more negative than the measured ones.", "threshold_shift_of_all_cells_V": {"mean": 0.051, "standard_error": 0.065, "cells": 128, "mean_from_the_stack_with_no_layer": 0.316}, "r2SCAN": {"vacuum_step_hafnia_less_silica_eV": -1.362, "slab_gap_eV": 4.333, "highest_filled_state_shares": {"O": 0.95, "Si": 0.0, "Hf": 0.03, "Be": 0.01, "Sc": 0.0}, "lowest_empty_state_shares": {"O": 0.39, "Si": 0.0, "Hf": 0.6, "Be": 0.0, "Sc": 0.0}, "threshold_shift_V": 0.133, "largest_force_left_eV_per_angstrom": 0.078, "dopants": {"Be": {"effective_coordination_number": 2.95, "oxygen_bond_angstrom": 1.56, "share_of_its_oxygens_on_Si": 0.2, "share_of_its_oxygens_on_Hf": 0.87}, "Sc": {"effective_coordination_number": 4.22, "oxygen_bond_angstrom": 2.04, "share_of_its_oxygens_on_Si": 0.22, "share_of_its_oxygens_on_Hf": 0.78}}, "Si_O_Si_bridges": 45, "oxygens_on_one_Si": 6, "O_O_bonds": 0}, "structure_from_the_learned_potentials": {"cell_angstrom": [10.5, 10.5, 28.0], "elements": "O Si O O Si Si O O O O O Si O Si O Si O O Si O O O O Si Si O Si O Si O Si O O O Si Si O O Si O O O Si O Si O Si Si Si O O O Si Si O O O Si O O O O O O O Si O O O O O O O O O Hf Hf O O O O O O O O Hf O O O O O O O Hf O O O O O O Hf Hf O O O O Hf O Hf Hf O O O Hf Hf O O O O Hf O O O Hf O Hf O O O Hf Hf Hf O Hf O Hf O Hf Hf Hf Hf O O Hf O O Be O Sc O O O Be Sc Be O Be Be Be O O", "tags": "10000011001001100010110110111100101010111001000100110000111000100000101021221112222212211222121221111221111112211112122111212222222222111122111111111111111111111", "positions_angstrom": [[8.307, 9.475, 9.714], [5.124, 1.172, 6.312], [5.323, 3.706, 8.65], [8.865, 1.651, 6.015], [7.66, 2.62, 6.534], [10.136, 1.412, 6.985], [10.145, 2.923, 12.823], [3.648, 0.497, 10.383], [8.237, 4.099, 6.282], [4.528, 6.225, 8.656], [2.52, 9.147, 12.627], [8.641, 9.618, 8.142], [7.549, 8.554, 5.29], [3.873, 2.241, 13.576], [3.018, 3.099, 12.462], [0.167, 6.698, 8.676], [8.772, 8.165, 7.44], [3.753, 8.69, 9.117], [2.813, 9.953, 9.48], [9.89, 0.076, 7.864], [9.8, 4.312, 10.233], [4.533, 0.937, 12.717], [0.75, 8.021, 7.88], [8.916, 9.316, 12.966], [1.214, 9.637, 11.874], [2.434, 0.303, 8.176], [7.101, 8.906, 10.657], [7.842, 8.519, 12.038], [2.338, 3.792, 11.142], [3.412, 4.391, 10.112], [5.025, 7.752, 8.701], [9.002, 6.321, 5.472], [5.9, 1.889, 10.424], [10.246, 2.674, 8.014], [10.008, 1.51, 12.11], [6.013, 2.256, 8.847], [2.97, 1.44, 14.728], [3.163, 4.462, 7.253], [10.358, 2.877, 9.676], [1.418, 5.041, 11.721], [5.988, 9.957, 11.151], [3.552, 1.296, 5.932], [1.809, 5.321, 6.951], [5.158, 2.951, 14.171], [9.44, 5.14, 6.5], [1.423, 5.681, 8.504], [2.34, 0.419, 6.566], [10.386, 5.491, 11.2], [8.935, 7.883, 5.832], [7.305, 10.165, 7.418], [1.483, 9.476, 10.268], [9.773, 5.922, 12.604], [4.047, 4.688, 8.645], [1.264, 8.144, 6.331], [5.156, 1.198, 7.95], [0.493, 4.634, 6.23], [6.247, 7.825, 9.796], [5.026, 0.72, 11.157], [9.583, 1.716, 10.53], [9.471, 5.82, 7.978], [0.996, 1.225, 6.16], [10.416, 8.448, 5.427], [10.382, 8.862, 12.416], [2.024, 6.709, 6.084], [6.22, 2.295, 5.822], [6.49, 9.203, 6.369], [7.465, 2.416, 8.138], [5.609, 8.139, 7.225], [10.389, 6.836, 10.248], [2.268, 9.375, 6.044], [1.409, 2.83, 10.207], [5.518, 10.246, 5.635], [4.438, 5.015, 22.66], [2.309, 10.193, 17.674], [6.922, 10.264, 20.892], [8.397, 3.265, 22.279], [9.459, 6.625, 18.601], [5.171, 8.598, 19.065], [10.139, 4.464, 15.085], [1.672, 3.261, 20.893], [4.44, 8.513, 22.656], [6.919, 3.266, 20.896], [9.645, 3.273, 20.692], [4.44, 1.514, 22.656], [2.919, 7.427, 17.57], [5.807, 5.015, 21.186], [4.398, 10.266, 20.699], [1.069, 3.187, 17.229], [8.552, 9.072, 14.534], [1.672, 6.761, 20.895], [1.998, 1.509, 22.706], [9.692, 1.517, 22.645], [3.532, 1.929, 17.601], [0.559, 5.012, 21.178], [0.413, 6.692, 17.267], [7.252, 8.516, 22.707], [1.997, 5.009, 22.708], [5.021, 9.991, 16.675], [2.456, 8.793, 15.398], [3.512, 4.867, 17.959], [8.002, 4.282, 16.078], [0.562, 8.51, 21.176], [4.394, 6.767, 20.701], [2.38, 5.821, 15.183], [7.921, 6.392, 15.618], [0.389, 1.358, 18.976], [8.77, 0.99, 15.481], [0.157, 1.728, 15.079], [9.491, 10.44, 18.601], [0.562, 1.511, 21.175], [7.253, 1.514, 22.706], [7.967, 7.646, 17.884], [8.908, 2.508, 16.865], [1.163, 8.565, 16.925], [1.777, 1.442, 16.538], [1.998, 8.513, 22.707], [6.247, 3.621, 16.827], [6.921, 6.764, 20.897], [1.675, 10.262, 20.89], [0.553, 5.92, 14.16], [6.723, 0.777, 15.032], [10.406, 7.494, 15.043], [9.691, 5.017, 22.652], [9.842, 3.154, 18.561], [9.692, 8.513, 22.647], [8.398, 6.763, 22.28], [4.392, 3.27, 20.701], [9.645, 6.766, 20.691], [7.25, 5.014, 22.71], [3.143, 3.26, 22.285], [8.398, 10.263, 22.277], [5.81, 1.514, 21.185], [9.648, 10.265, 20.691], [3.145, 10.261, 22.283], [0.064, 8.62, 18.928], [4.89, 3.392, 18.238], [10.37, 10.274, 16.72], [4.567, 6.71, 18.594], [3.144, 6.76, 22.285], [5.81, 8.515, 21.184], [4.219, 10.403, 18.37], [8.381, 1.598, 19.174], [5.729, 5.092, 19.127], [3.803, 7.238, 15.6], [5.717, 1.442, 18.918], [8.913, 0.495, 12.9], [6.46, 2.248, 14.571], [0.918, 0.708, 12.159], [1.681, 5.105, 17.322], [8.661, 4.824, 17.961], [4.711, 8.183, 14.208], [5.491, 6.847, 16.775], [8.853, 7.602, 15.108], [3.651, 9.781, 14.03], [10.239, 3.047, 14.334], [0.437, 4.93, 19.094], [7.171, 1.219, 18.374], [7.06, 7.052, 16.777], [6.374, 10.476, 16.271], [7.67, 0.147, 17.275], [7.937, 2.838, 14.621]]}, "structure_after_r2SCAN": {"cell_angstrom": [10.5, 10.5, 28.0], "elements": "O Si O O Si Si O O O O O Si O Si O Si O O Si O O O O Si Si O Si O Si O Si O O O Si Si O O Si O O O Si O Si O Si Si Si O O O Si Si O O O Si O O O O O O O Si O O O O O O O O O Hf Hf O O O O O O O O Hf O O O O O O O Hf O O O O O O Hf Hf O O O O Hf O Hf Hf O O O Hf Hf O O O O Hf O O O Hf O Hf O O O Hf Hf Hf O Hf O Hf O Hf Hf Hf Hf O O Hf O O Be O Sc O O O Be Sc Be O Be Be Be O O", "tags": "10000011001001100010110110111100101010111001000100110000111000100000101021221112222212211222121221111221111112211112122111212222222222111122111111111111111111111", "positions_angstrom": [[8.309, 9.49, 9.709], [5.124, 1.172, 6.312], [5.323, 3.706, 8.65], [8.865, 1.651, 6.015], [7.66, 2.62, 6.534], [10.136, 1.412, 6.985], [10.187, 2.882, 12.704], [3.682, 0.506, 10.342], [8.237, 4.099, 6.282], [4.528, 6.225, 8.656], [2.641, 9.22, 12.576], [8.641, 9.618, 8.142], [7.549, 8.554, 5.29], [3.819, 2.175, 13.51], [2.952, 3.061, 12.422], [0.167, 6.698, 8.676], [8.772, 8.165, 7.44], [3.753, 8.69, 9.117], [2.83, 9.955, 9.469], [9.89, 0.076, 7.864], [9.738, 4.282, 10.171], [4.554, 0.914, 12.668], [0.75, 8.021, 7.88], [8.983, 9.233, 12.847], [1.302, 9.625, 11.848], [2.434, 0.303, 8.176], [7.111, 8.88, 10.629], [7.891, 8.427, 11.965], [2.3, 3.792, 11.12], [3.385, 4.405, 10.107], [5.025, 7.752, 8.701], [9.002, 6.321, 5.472], [5.932, 1.868, 10.414], [10.246, 2.674, 8.014], [10.04, 1.458, 12.017], [6.013, 2.256, 8.847], [2.957, 1.328, 14.637], [3.163, 4.462, 7.253], [10.334, 2.859, 9.648], [1.337, 5.032, 11.708], [6.016, 9.932, 11.153], [3.552, 1.296, 5.932], [1.809, 5.321, 6.951], [5.092, 2.94, 14.075], [9.44, 5.14, 6.5], [1.423, 5.681, 8.504], [2.34, 0.419, 6.566], [10.29, 5.457, 11.14], [8.935, 7.883, 5.832], [7.305, 10.165, 7.418], [1.514, 9.442, 10.242], [9.617, 5.834, 12.524], [4.047, 4.688, 8.645], [1.264, 8.144, 6.331], [5.156, 1.198, 7.95], [0.493, 4.634, 6.23], [6.256, 7.812, 9.772], [5.053, 0.696, 11.13], [9.576, 1.666, 10.458], [9.471, 5.82, 7.978], [0.996, 1.225, 6.16], [10.416, 8.448, 5.427], [10.465, 8.819, 12.35], [2.024, 6.709, 6.084], [6.22, 2.295, 5.822], [6.49, 9.203, 6.369], [7.465, 2.416, 8.138], [5.609, 8.139, 7.225], [10.358, 6.826, 10.237], [2.268, 9.375, 6.044], [1.38, 2.845, 10.174], [5.518, 10.246, 5.635], [4.49, 4.794, 22.317], [2.373, 9.892, 17.423], [6.975, 10.042, 20.549], [8.45, 3.043, 21.936], [9.492, 6.428, 18.278], [5.214, 8.368, 18.708], [10.162, 4.315, 14.953], [1.725, 3.04, 20.55], [4.492, 8.292, 22.314], [6.972, 3.044, 20.554], [9.697, 3.051, 20.349], [4.493, 1.292, 22.314], [2.93, 7.084, 17.238], [5.86, 4.794, 20.844], [4.45, 10.045, 20.357], [1.082, 3.008, 16.968], [8.594, 9.006, 14.414], [1.725, 6.539, 20.553], [2.05, 1.288, 22.364], [9.745, 1.295, 22.302], [3.508, 1.666, 17.449], [0.611, 4.79, 20.836], [0.423, 6.462, 16.938], [7.304, 8.294, 22.365], [2.049, 4.787, 22.366], [4.993, 9.833, 16.271], [2.595, 8.527, 15.154], [3.572, 4.61, 17.614], [7.998, 4.135, 15.796], [0.614, 8.289, 20.833], [4.446, 6.545, 20.358], [2.383, 5.578, 14.854], [7.989, 6.27, 15.345], [0.444, 1.124, 18.578], [8.738, 0.843, 15.163], [0.155, 1.566, 14.878], [9.515, 10.177, 18.26], [0.615, 1.289, 20.832], [7.305, 1.292, 22.364], [8.042, 7.545, 17.568], [8.872, 2.347, 16.57], [1.223, 8.319, 16.601], [1.716, 1.207, 16.408], [2.05, 8.291, 22.364], [6.269, 3.385, 16.544], [6.974, 6.542, 20.554], [1.727, 10.04, 20.547], [0.53, 5.754, 13.965], [6.664, 0.673, 14.725], [10.474, 7.412, 14.798], [9.743, 4.795, 22.31], [9.853, 2.953, 18.232], [9.745, 8.291, 22.305], [8.451, 6.541, 21.937], [4.445, 3.048, 20.359], [9.697, 6.544, 20.348], [7.303, 4.792, 22.367], [3.195, 3.039, 21.943], [8.451, 10.041, 21.934], [5.862, 1.292, 20.842], [9.7, 10.043, 20.348], [3.197, 10.039, 21.94], [0.124, 8.386, 18.614], [4.914, 3.151, 17.954], [10.451, 10.061, 16.43], [4.598, 6.469, 18.256], [3.197, 6.539, 21.943], [5.863, 8.293, 20.842], [4.26, 10.182, 18.053], [8.448, 1.351, 18.859], [5.766, 4.864, 18.799], [3.87, 6.942, 15.249], [5.791, 1.21, 18.587], [8.946, 0.419, 12.795], [6.404, 2.187, 14.39], [0.951, 0.687, 12.081], [1.723, 4.913, 17.035], [8.662, 4.643, 17.69], [4.811, 7.949, 13.935], [5.56, 6.636, 16.467], [8.918, 7.501, 14.915], [3.886, 9.656, 14.004], [10.328, 2.922, 14.211], [0.466, 4.738, 18.774], [7.237, 1.036, 18.033], [7.11, 6.93, 16.482], [6.377, 10.316, 15.939], [7.677, -0.033, 16.919], [7.896, 2.729, 14.333]]}, "run_times": ["melt and quench of 2 cells with the learned potential PET-MAD, 64 runs (161 atoms): 1,920 to 4,810 s each on 4 vCPUs (AMD EPYC, Intel Xeon).", "r²SCAN relaxation, 128 runs (161 atoms): 111 to 1,269 s each on 16 vCPUs (AMD EPYC, Intel Xeon).", "HSE06 single point, 4 runs (161 atoms): 605 to 812 s each on 16 vCPUs (AMD EPYC, Intel Xeon)."]}